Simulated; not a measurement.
{"formula": "Li4MnTiW2O12", "space_group": "P1", "property": "magnetic ground state among collinear orders", "method": {"name": "r²SCAN+U (U = 1.7 eV on Mn, 1.4 eV on Ti and 3 eV on W)", "program": "dft", "known_error": "On oxides and halides with a U in our tests, it told rightly whether a magnet has a net moment or is an antiferromagnet in 158 of 184, missed measured ordered moments by 0.3 μB on average, and gave an order to 10 of 11 that really have none. Its competing phases and elements may have used any of our builds. Put on one zero, their energies agreed within 0.13 meV per atom in nine of ten, but about one magnetic run in fifty ended in another state."}, "notes": ["The moments are spins alone, and a site's is that within a sphere whose radius is about 0.4 of its atom's shortest bond.", "The values with spin–orbit coupling rest on a further run, with no atom moved and the spins started along c. All the others leave it out.", "In our tests on oxides, the gap in r²SCAN with a U missed measured ones by 0.5 eV on average, and was about as often too wide as too narrow."], "caution": "Some of these results are doubtful; see the notes after them.", "structure": {"cell": {"a": 5.016, "b": 5.314, "c": 7.309, "alpha": 85.46, "beta": 90, "gamma": 90}, "sites": [["Li", "1a", 0, 0, 0], ["Li", "1a", 0.0005, 0.0095, 0.5147], ["Li", "1a", 0.5011, 0.5083, 0.0056], ["Li", "1a", 0.5011, 0.4896, 0.5072], ["Mn", "1a", 0.5029, 0.0739, 0.7921], ["Ti", "1a", 0.9982, 0.5582, 0.286], ["W", "1a", 0.5006, 0.0643, 0.2926], ["W", "1a", 1.001, 0.575, 0.7886], ["O", "1a", 0.1204, 0.5977, 0.0467], ["O", "1a", 0.194, 0.8996, 0.7447], ["O", "1a", 0.1949, 0.2773, 0.3663], ["O", "1a", 0.3117, 0.7822, 0.3682], ["O", "1a", 0.3113, 0.3974, 0.745], ["O", "1a", 0.3825, 0.0929, 0.0508], ["O", "1a", 0.6211, 0.1016, 0.5519], ["O", "1a", 0.6759, 0.4048, 0.2465], ["O", "1a", 0.7006, 0.7893, 0.865], ["O", "1a", 0.8033, 0.2873, 0.8631], ["O", "1a", 0.8176, 0.9127, 0.2452], ["O", "1a", 0.8778, 0.6041, 0.5525]], "relaxed_in": "r²SCAN+U (U = 1.7 eV on Mn, 1.4 eV on Ti and 3 eV on W)", "starting_structure": "a calculated one from the Materials Project"}, "values": {"magnetic_order": "antiferromagnetic", "kind_of_order_is_decided_in_this_method": true, "net_moment_μB_per_formula_unit": 0.0, "site_moments_μB": {"Mn": [2.55, -2.55]}, "with_spin_orbit": {"sizes_of_spin_moments_μB": {"Mn": 2.55}}, "without_it_on_the_same_k_points": {"sizes_of_spin_moments_μB": {"Mn": 2.55}}, "list_of_orders": [{"order": "the ground state's order (spins opposed in all of the Mn–Mn pairs at 5.02 Å, all at 5.31 Å and none at 7.31 Å)", "energy_meV_per_magnetic_atom": -0.7}, {"order": "parallel spins", "energy_meV_per_magnetic_atom": 0}, {"order": "spins opposed in all of the Mn–Mn pairs at 5.02 Å, all at 5.31 Å and 1/3 at 7.31 Å", "energy_meV_per_magnetic_atom": 0.5}, {"order": "spins opposed in half of the Mn–Mn pairs at 5.02 Å, half at 5.31 Å and 1/3 at 7.31 Å", "energy_meV_per_magnetic_atom": 1.0}]}, "ground_state": {"method": "r²SCAN+U", "program": "dft", "energy_above_hull_meV_per_atom": 36}, "notes_on_the_results": {"notes": ["By their coarse meshes of k-points, the list's energies can be several meV off.", "Spins are opposed in all of the Mn–Mn pairs at 5.02 Å and in all at 5.31 Å. The spins form alternating (110) layers, 3.6 Å apart.", "This is the lowest state found from ten collinear starts. The list's distances and energies, per Mn, are from rougher runs with fewer k-points, on the structure relaxed from parallel spins. With the full k-points, and relaxed only where that promised a gain, this state lies 0.6 meV per Mn below parallel spins. Relaxing this order promised next to no gain, so its structure is the one to which the parallel start relaxed. The list leaves out further states, from +1.3 up."]}}